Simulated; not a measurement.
{"formula": "CsSnSe3", "space_group": "P-1", "property": "lattice thermal conductivity", "of": {"temperature_K": 600}, "method": {"name": "the phonons' Boltzmann equation with three-phonon, four-phonon and isotope scattering, and wave-like tunnelling between branches, on forces from r²SCAN+rVV10", "program": "The DFT code, phono3py 4.13 and FourPhonon 1.3, with our own scripts for the force constants", "known_error": "In our tests near 300 K, some in PBEsol, crystals that were too anharmonic for this method or had imaginary modes came out at 0.3 to 4 times the measured value."}, "notes": ["The crystal is taken as perfectly ordered, and any mixing of its elements on one kind of site, as in a solid solution, would usually lower the conductivity, and greatly if their masses differ widely.", "An element's sites are numbered in the order in which the structure lists them.", "Wavevectors q are in the reciprocal axes of the conventional cell.", "The values leave out spin–orbit coupling.", "The remaining notes are on the crystal's structure and ground state.", "The gap in r²SCAN+rVV10 is typically 20 to 30% too narrow, by our tests."], "caution": "Some of these results are doubtful; see the notes after them.", "values": {"conductivity_W_per_m_K": null}, "structure": {"cell": {"a": 7.13, "b": 7.112, "c": 8.08, "alpha": 93.55, "beta": 115.83, "gamma": 109.27}, "sites": [["Cs", "2i", 0.231, 0.1892, 0.3693], ["Sn", "2i", 0.2236, 0.5143, 0.9271], ["Se", "2i", 0.1851, 0.6228, 0.6148], ["Se", "2i", 0.228, 0.6986, 0.2115], ["Se", "2i", 0.3358, 0.2091, 0.9476]], "relaxed_in": "r²SCAN+rVV10", "starting_structure": "a calculated one from the Materials Project"}, "ground_state": {"method": "r²SCAN+rVV10", "program": "dft", "energy_above_hull_meV_per_atom": 0, "magnetic_order": "none"}, "notes_on_the_results": {"notes": ["The conductivity isn't settled, since at 600 K the calculated widths of its phonons are on average 9.3% of their frequencies, and we trust this perturbation theory only up to 8%. Without four-phonon scattering, whose calculated rates are unsure once they are so high, the mean width would be 6.2%. The fitted force constants give no imaginary phonon.", "The solution itself came to 0.42 W/(m K), as a mean over directions. That and the figures below may be far off, and count as no values. In our tests, crystals that were too anharmonic mostly came out at 0.4 to 0.9 times their measured conductivities, but CuI at 4 times. The force constants were fitted to the forces in 142 randomly displaced supercells, with Born charges found by perturbation theory with r²SCAN.", "By direction, the solution came to 0.63 W/(m K) along a, 0.26 along b and 0.42 along c, and its principal values are 0.21, 0.41 and 0.64. The lowest lies 16° from the normal to a and c.", "The heat capacity is 1.22 MJ/(m³ K). In displacements as large as classical thermal motion's, the cubic forces are 29% of the harmonic ones. The strongest bonds set that figure, which says little of a loosely held atom. Over all the modes, most of which carry little heat, the phonons' widths are on average 9.3% of their frequencies, and would be 6.2% without four-phonon scattering. Four-phonon collisions make 24% of the scattering of those that carry the heat.", "Half of the heat is carried by phonons below 20 cm⁻¹, and nine tenths below 104, in a spectrum that reaches 256 and whose widest gap runs from 197 to 218. Half is carried by free paths of over 6.6 nm, in modes that hold 0.86% of the heat capacity. Half is carried by phonons that are faster than 1.4 km/s, and half by those that live longer than 4.2 ps. These medians follow whichever modes still carry the heat, so more scattering can raise them. Those figures are of the mean over directions. In the worst one, half of the heat is carried by modes that hold 0.38% of the heat capacity, and the carriers' velocities have a median component that way of 0.77 km/s, and their lifetimes a median of 5.3 ps. In the best, those are 0.77%, 1.2 km/s and 3.1 ps.", "By frequency, in steps of 20 cm⁻¹ from zero, the shares of the heat are 49, 23, 9, 6, 3, 2, 2, 1 and 1%, with 4% above 180. By branch, counted from the lowest at each wavevector, the first 6 carry 24, 21, 25, 3, 3 and 2%, and the other 24 together 23%.", "These are the 8 modes with the largest shares of the heat on this mesh of 1,089 wavevectors, each with its number of equivalent wavevectors, its frequency, speed and lifetime, and their joint share: branch 3 at q = (1/11, −1/11, 0), ×2, 16 cm⁻¹, 3.3 km/s, 17 ps, 2.7%; branch 3 at q = (0, 0, 1/9), ×2, 15 cm⁻¹, 2.8 km/s, 20 ps, 2.4%; branch 3 at q = (1/11, 0, −1/9), ×2, 18 cm⁻¹, 3.4 km/s, 12 ps, 2.2%; branch 3 at q = (0, 1/11, −1/9), ×2, 14 cm⁻¹, 2.6 km/s, 21 ps, 2.0%; branch 3 at q = (1/11, 0, 0), ×2, 18 cm⁻¹, 3.5 km/s, 11 ps, 1.8%; branch 2 at q = (1/11, 0, 0), ×2, 9 cm⁻¹, 2.0 km/s, 29 ps, 1.7%; branch 1 at q = (0, 0, 1/9), ×2, 6 cm⁻¹, 1.7 km/s, 32 ps, 1.4%; branch 3 at q = (−1/11, 1/11, 1/9), ×2, 20 cm⁻¹, 3.2 km/s, 8.7 ps, 1.2%. The modes nearest Γ also stand for the longer waves that the mesh misses, so their shares, and those of the lowest frequencies, depend on the mesh. The four-phonon rates are sampled at random, so the lifetime and share of a mode that is scattered mostly that way can be far off.", "It would be 23% higher without four-phonon scattering, the same with one isotope of each element, and the same by relaxation times, which treat every collision as resisting the flow. Tunnelling between modes gives 34% of it, or 0.14 W/(m K), which is left out of the shares of the heat above. Our own correction for the longest sound waves, which phono3py's mesh samples poorly, gives 8% of the conductivity. In grains of 100 nm, whose walls scatter every phonon, it is 0.38 W/(m K), or 90% as much. That includes 0.14 W/(m K) of tunnelling, which was calculated again with the walls' scattering added to the modes' widths. Of the heat in those grains, tunnelling aside, half is carried below 25 cm⁻¹ and nine tenths below 116, and the lowest three branches carry 65%. With tunnelling, the conductivity within such a grain is 0.58 W/(m K) along a, 0.24 along b and 0.38 along c. Tunnelling isn't calculated again for the mean values without four-phonon scattering and with one isotope of each element, but is held at 0.14 W/(m K).", "By the fitted force constants, the lowest optical mode at Γ is 41 cm⁻¹, with 85% of its kinetic energy on Cs and 15% on Se; and the lowest mode of the waves that double the cell, at q = (0, 1/2, 0), is 11 cm⁻¹, moving the atoms mostly along c, with 51% of its kinetic energy on Se (19% on Se3 and 17% on Se1), 25% on Sn and 24% on Cs. Under 40 cm⁻¹ the fit can be off by tens of cm⁻¹, and can hide a weak instability. A mode can be low because its atoms are heavy, so these shares needn't show which atom is held most loosely.", "At 600 K its phonons are strongly damped. Heat then also shifts their frequencies, which is left out, and can change the value by a third or more.", "A separate calculation of its harmonic spectrum, by frozen waves, found no imaginary mode at its own wavevectors."]}, "run_times": {"this_property": ["Drawing of randomly displaced supercells: 1 s on 4 vCPUs (AMD EPYC).", "r²SCAN+rVV10 single point, 138 runs: from 8 s (30 atoms, 6 k-points) to 29 s (50 atoms, 12 k-points) on 16 vCPUs (AMD EPYC), summing to 33 min.", "r²SCAN+rVV10 single point, 8 runs (30 atoms, 4 k-points): 15 to 19 s each on 4 vCPUs (AMD EPYC), summing to 2.4 min.", "r²SCAN DFPT permittivity and Born charges with their ground state (10 atoms, 48 k-points, further k-points of its own for the field's response): 87 s on 16 vCPUs (AMD EPYC).", "phono3py and FourPhonon, phonon Boltzmann transport with three-phonon scattering and randomly sampled four-phonon processes, after a fit of force constants to given forces (10 atoms, 1,089 three-phonon q-points): 12 min on 16 vCPUs (AMD EPYC).", "Together these used 12 vCPU-hours."]}}